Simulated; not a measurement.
{"step": "SiH3CH3* → CH3* + SiH3*", "covered_by": "N(CH3)2*, 6 in the cell, or 3.9 a nm²", "face": "TaSi₂(10-12)", "about": "Part of a network of reactions for the thermal atomic layer deposition of TaSi2 on itself. The slab was cut from the crystal at rev-vdW-DF2's lattice (a = 4.800, c = 6.586 Å), and is 7.6 Å thick, with its lowest 52% of atoms held and Si outermost. In rev-vdW-DF2 it had the lowest surface energy of 24 endings of 6 low-index faces that aren't polar, each in its smallest cell, at chemical potentials midway between those of the film's equilibria with its two neighbouring solids. In rev-vdW-DF2's tests of this slab with Cl, CO and an adatom, a finer k-mesh than the energies' moved an energy of adsorption by up to 0.009 eV (0.6%), a wider cell (where the site was the same) by 0.01 eV (0.7%), and more held layers by 0.06 eV (3.8%), where the percentages are of those energies' mean size.", "method": "Plane-wave PAW DFT in our DFT code. rev-vdW-DF2 made the structures and vibrations, from starts that learned potentials proposed, and r²SCAN+rVV10, optB88-vdW and RPBE are single points on those structures. optB88-vdW is close kin to rev-vdW-DF2, so their agreement shows little. RPBE has no dispersion, so it binds large fragments too weakly, to the slab and to each other. A star marks what is adsorbed. Energies are electronic, with no zero-point energy unless they say so. PET-MAD ran with D3 dispersion. The slab is Ta27Si60, with its lowest 45 atoms held, in a cell of 1.53 nm² by 25 Å, with a dipole correction. Its k-mesh is 2×2 shifted for structures and 3×3 shifted for energies, which are extrapolated from a Gaussian smearing of 0.2 eV. Each energy had a search for lower electronic states. rev-vdW-DF2's also tested for a magnet, and the other methods have spin only where it found one. In a bond or a structure the slab's atoms are marked (s) and the layer's (l), and z is from the slab's highest atom under the layer alone. Atoms count as bonded within 1.22 times the sum of their covalent radii plus 0.1 Å, and hollows of different stacking aren't told apart. Wavenumbers are with the slab held still, so by the reduced mass the stretch of a bond to one of its atoms is too low, by up to about half where that atom is much the lighter. The layer is held still too, so the stretch of a heavy atom's bond to one of its light atoms can be several times too low. The layer's copies are spectators, and whatever the equation names is added to them. Every structure has that same count, which stay whole on the slab but are arranged anew, and its energy is taken against the layer alone, as its own search arranged it, which needn't be the lowest way. What is added can squeeze the spectators into the rest of a small cell, which can cost more than on a wide face at this coverage. Only a metal atom that is added, bare or in a complex, may bond to spectators, and not if one of its ligands is their like. Any other bond to one counts as another species, and so as another step. Whether such a layer would form, or last at a process's temperature, isn't tested here. Each reactant and product is at its lowest found, in a cell of its own with the whole layer. But SiH3CH3* was sought by landing the free molecule, so a lower form may lie behind a barrier. A path may pass through such a form, and the values still count from the given one.", "the_layer_alone_in_rev-vdW-DF2": {"copies_by_their_bonds": {"N to 1 Si and 1 Ta": 3, "N to 1 Si": 3}}, "search": "The learned potential PET-MAD began 18 scans and 40 guesses with the bonds half made, tried tops in 112 further arrangements of the spectators, and refined the lowest. DFT tried 2 of its lowest paths, and a lower one may exist. Moves between sites, of the spectators too, are taken to be faster than the step.", "known_errors": ["Against 15 barriers of small molecules on Ru, Rh, Ir and NiAl, derived from measurements (three are those of functionals that match molecular beams, one of them RPBE), the mean absolute error was 0.41 eV (46% of the mean size) in rev-vdW-DF2, 0.50 (55%) in r²SCAN+rVV10, 0.35 (39%) in optB88-vdW and 0.16 (18%) in RPBE. On average rev-vdW-DF2 put the 7 from the gas 0.56 eV (77%) too low, the 5 splittings on the surface 0.29 eV (31%) too low and the 3 recombinations 0.28 eV (22%) too high. In rev-vdW-DF2, 29 differences between them of over 0.2 eV (0.87 on average) were 58% off, and 86% had the right sign. So rev-vdW-DF2 missed our pass mark (0.2 eV and 25%, with differences under 50% off and 85% right in sign). RPBE met it. Trends between faces are barely tested. No measured case had a halogen, a precursor or a large ligand, or was on Mo or a silicide.", "That check is of clean faces. Among spectators only two values were checked, water's binding among O on Ru and CO's barrier to burning among O on Rh (with 0.44 of a layer, against the measured 0.5), and the mean absolute error was 0.18 eV (20% of the mean size) in rev-vdW-DF2, 0.33 (37%) in r²SCAN+rVV10, 0.18 (21%) in optB88-vdW and 0.27 (30%) in RPBE. These are too few for a pass.", "A lower arrangement may exist. A fragment that is no step's reactant has seldom had such a start.", "Of 161 random states and tops on covered faces, a search twice as long from another seed found one lower by over 0.1 eV for 29 (18%), by 1.12 eV at most, and only a higher one for 25. It found one for 1 of the 2 that had none.", "In 14 random cases with no spin in the narrower cells, VASP's r²SCAN+rVV10 gave the saddles' heights over their two ends within 0.008 eV of this program's on average (1.0% of their mean size), and 0.04 eV at worst."], "outcome": "On the lowest proposed path DFT couldn't converge this step's saddle, so the barrier is only an estimate, which may be too high or too low. The top is no stationary point: DFT relaxed it with its reacting coordinates held where PET-MAD's path was highest, and with springs on any other bond within the adsorbate that was about to part. ", "reaction_energy_eV": {"covered": {"rev-vdW-DF2": 0.04, "r²SCAN+rVV10": -0.16, "optB88-vdW": 0.33, "RPBE": 0.91, "range": "1.07 eV, 297% of their mean size (0.49 eV without RPBE)", "signs": "differ"}}, "in_rev-vdW-DF2": {"apart": {"SiH3CH3*": "it lies clear of the slab", "CH3*": "C to 1 Si and 1 Ta; H to 1 Ta", "SiH3*": "Si to 2 Si and 2 Ta; H to 1 Ta (×2)"}, "at_the_top": {"bonds_to_the_slab_Å": {"C1–Si(s)": [2.3], "Si5–Si(s)": [2.49, 2.75], "Si5–Ta(s)": [2.58], "H7–Ta(s)": [1.85]}, "own_bonds_Å": {"C1–H2": 1.11, "C1–H3": 1.1, "C1–H4": 1.1, "C1–Si5": 2.13, "Si5–H6": 1.51, "Si5–H7": 1.78, "Si5–H8": 1.51}, "bader_charge_e": -0.52, "bader_charges_e": {"C1": -0.67, "H2": 0.04, "H3": 0.03, "H4": 0.03, "Si5": 1.82, "H6": -0.63, "H7": -0.47, "H8": -0.65}, "work_function_eV": {"the_layer_alone": 3.4, "with_it": 3.24}, "wavenumbers_cm-1": "232i 125 158 165 190 312 356 468 556 599 664 725 786 881 954 1170 1377 1384 1609 2020 2036 2918 2987 3060", "to_the_nearest_spectators_Å": ["H7–H(l) 2.06", "H4–H(l) 2.32", "H2–H(l) 2.33"]}}, "notes": ["The clean face's top is no saddle.", "In RPBE the reactant lies above the free molecule at this structure, so barriers and rates from that state mean little there."], "doubts": ["Some of these results are doubtful; see the notes after them."], "notes_on_the_results": {"doubts": ["In rev-vdW-DF2 2 of 5 starts of SiH3CH3* didn't stay as they were. The lowest of those became SiH2CH3* + H*, 1.42 eV above the given state, which may be short-lived.", "SiH3*, with the layer, moves an atom of the slab by about 0.87 Å, so it doesn't simply lie on the face as that was cut."]}, "run_times": ["a search for a fragment's layers with the learned potential PET-MAD (195 atoms): 5,855 s on 16 vCPUs (Intel Xeon).", "anneals by molecular dynamics, and relaxations with a learned potential, and not DFT (141 atoms): 106 s on one shared H100.", "relaxations with a learned potential, and not DFT (141 atoms): 1 s on one shared H100.", "rev-vdW-DF2 relaxation of a slab in our DFT code, 5 runs (141 atoms): 194 to 494 s each on 16 vCPUs (AMD EPYC, Intel Xeon).", "rev-vdW-DF2 single point on a slab in our DFT code, with a search for lower electronic states, 3 runs (141 to 149 atoms): 39 to 672 s each on 16 vCPUs (AMD EPYC).", "a search for a fragment's poses with the learned potential PET-MAD (95 atoms): 370 s on 16 vCPUs (AMD EPYC).", "a search for a step's saddles with the learned potential PET-MAD, 2 runs (95 to 149 atoms): 1,265 to 3,311 s each on 16 vCPUs (AMD EPYC).", "a search for a fragment's poses among spectators with the learned potential PET-MAD (149 atoms): 1,545 s on 16 vCPUs (AMD EPYC).", "rev-vdW-DF2 search for a saddle and its ends in our DFT code, with the learned potential PET-MAD choosing the steps (149 atoms): 5,434 s on 16 vCPUs (Intel Xeon).", "r²SCAN+rVV10 single point on a slab in our DFT code, with a search for lower electronic states, 2 runs (141 to 149 atoms): 370 to 400 s each on 16 vCPUs (AMD EPYC, Intel Xeon).", "optB88-vdW single point on a slab in our DFT code, with a search for lower electronic states, 2 runs (141 to 149 atoms): 107 to 130 s each on 16 vCPUs (AMD EPYC, Intel Xeon).", "RPBE single point on a slab in our DFT code, with a search for lower electronic states, 2 runs (141 to 149 atoms): 116 to 237 s each on 16 vCPUs (AMD EPYC, Intel Xeon).", "rev-vdW-DF2 force constants of an adsorbate by finite differences in our DFT code, 2 runs (149 atoms): 372 to 759 s each on 16 vCPUs (AMD EPYC, Intel Xeon)."]}